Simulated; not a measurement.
{"material": "Ga on CdTe(001)", "family": "semiconductors under one contact", "design": {"semiconductor": "CdTe", "face": "(001)", "contact": "Ga"}, "name": "Ga on CdTe(001)", "semiconductor": "CdTe", "semiconductor_face": "(001)", "contact": "Ga", "contact_structure": "α-gallium", "contact_space_group": "Cmce", "spin": "none, so any magnetic order is left out", "terminating_element": null, "segregated_element": null, "method": "Periodic cells of alternating semiconductor and contact, each with two interfaces and its own orientation of the contact, which takes the strain. The learned potential PET-MAD chose each cell's endings and arrangement. Our DFT code then relaxed all but the semiconductor's middle in r²SCAN (PAW, 480 eV). A barrier joins r²SCAN's Fermi level to the bulk's HSE06 band edges through the electrostatic potential in that middle, with spin–orbit coupling in the valence edge. It and the interface energy are means of the cell's two interfaces. The interface energy is against the bulk semiconductor and the strained contact, whose strain energy is the learned potential's, at the chemical potentials given, which are in the middle of any range that is left free, and against the pure element for any added atoms. That with no reservoir has each cell at the potentials that favour it least, of those that the two crystals allow. A relaxation has settled once its forces are under 0.12 eV/Å and the next step promises under 0.03 eV, or once they are under 0.35 eV/Å and two steps have gained under 0.03 eV.", "check_against_measurements": {"summary": "The calculated electron barriers were compared with 84 published values, for cleanly laid metals and a few silicides on 16 semiconductors, and their difference between two semiconductors under one contact was 0.42 eV off (root mean square), or 0.38 eV without two partly finished cases. Diamond, SiC, GaN and ZnO were then set aside, as their barriers had been 0.6 to 1.2 eV off in separate checks of changing the contact, and on the other eleven it was 0.30 eV off, against 0.58 eV for predicting none, with barriers that were 0.16 eV too low on average, and nearly 0.4 eV on ZnS, ZnTe and CdTe. The difference between two contacts on one III–V crystal was worse than predicting none, and so was that between two nitrides or other such compounds on Si or Ge. On Ge, counting a later comparison, six of the seven contacts that were calculated under 0.35 eV measure 0.49 to 0.60. The ordered alloys, InAs, GaSb, AlSb, AlP, BP, BAs, BeTe, CdSe, the polar faces of CdS, compound contacts on any of these but Si and Ge, hole barriers, interface energies and the effect of changing the face are unchecked.", "properties": {"electron barrier": {"bar": "missed, with an error in a change of 0.42 eV, against a bar of 0.40 and 1.50 for predicting no change, once two partly finished cases are counted", "least_change_taken_as_resolved": "0.45 eV"}}, "failed": {"a barrier's change between two contacts on one III–V crystal": "an error in a change of 0.22 eV, against a bar of 0.40 and 0.17 for predicting no change", "a barrier's change between two nitrides or other such compounds on Si or Ge": "an error in a change of 0.36 eV, against a bar of 0.40 and 0.26 for predicting no change"}}, "notes": ["every interface is clean and at 0 K; the search lets the outer 3 to 4 Å of each crystal mix, which for a reactive metal can take up most or all of the contact, as that may be only 11 Å thick", "the search is short and can miss the lowest arrangement, and the barriers have no image lowering or band bending", "the k-mesh is shifted to leave out the zone's centre, so states at a band's very edge aren't sampled; a negative barrier means that the Fermi level lies in the band, and its size is rough", "VASP supplied the band edges' small steps from the k-mesh to the true extrema, and the spin–orbit shift"], "caution": "Some of these results are doubtful; see the notes after them.", "electron_barrier_eV": 0.25, "hole_barrier_eV": 1.0, "hse06_band_gap_eV": 1.24, "interface_energy_J_per_m2": 0.4, "interface_energy_with_no_reservoir_J_per_m2": 0.67, "values_are": "means over the cells", "cells_without_a_result": 0, "barrier_standard_error_eV": 0.1, "barrier_standard_error_is": "from the 0.14 eV by which such a contact's cells usually scatter", "chemical_potentials_against_the_elements_eV": {"Cd": -0.57, "Te": -0.57, "Ga": 0.0}, "cells": [{"contact_face": "(110)", "contact_strains_percent": [5.3, 2.5], "area_angstrom2": 43.0, "formula": "Cd14Ga26Te16", "electron_barrier_eV": 0.28, "hole_barrier_eV": 0.96, "interface_energy_J_per_m2": 0.3, "rough_electron_barriers_at_the_semiconductors_upper_and_lower_faces_from_the_field_in_its_middle_eV": [0.35, 0.21], "k_mesh": [4, 4, 1], "largest_force_eV_per_angstrom": 0.049, "relaxation_settled": true, "thickest_mixed_layer_angstrom": 0.0, "contact_atoms": 26, "contact_atoms_over_3.6_angstrom_from_the_semiconductors": 20, "structure_from_the_learned_potential": {"lattice_angstrom": [[4.639, 4.639, 0.0], [-4.639, 4.639, 0.0], [-1.158, -0.379, 37.47]], "species": ["Ga", "Ga", "Ga", "Ga", "Ga", "Ga", "Te", "Te", "Cd", "Cd", "Te", "Te", "Cd", "Cd", "Te", "Te", "Cd", "Cd", "Te", "Te", "Cd", "Cd", "Te", "Te", "Cd", "Cd", "Te", "Te", "Cd", "Cd", "Te", "Te", "Cd", "Cd", "Te", "Te", "Ga", "Ga", "Ga", "Ga", "Ga", "Ga", "Ga", "Ga", "Ga", "Ga", "Ga", "Ga", "Ga", "Ga", "Ga", "Ga", "Ga", "Ga", "Ga", "Ga"], "cartesian_positions_angstrom": [[1.017, 4.504, -14.95], [-3.621, 4.504, -14.949], [-0.033, 6.804, -14.155], [-0.034, 2.165, -14.155], [2.332, 2.355, -13.138], [2.333, 6.994, -13.137], [-2.316, 4.657, -11.476], [2.323, 4.657, -11.477], [0.001, 4.636, -9.825], [0.001, 9.276, -9.825], [0.008, 6.958, -8.202], [0.008, 2.319, -8.202], [-2.31, 2.319, -6.549], [2.33, 2.319, -6.549], [-2.32, 4.639, -4.92], [2.32, 4.639, -4.92], [4.639, 4.639, -3.28], [0.0, 4.639, -3.28], [0.0, 2.32, -1.64], [0.0, 6.959, -1.64], [2.32, 6.959, 0.0], [2.32, 2.32, 0.0], [-2.32, 4.639, 1.64], [2.32, 4.639, 1.64], [4.639, 4.639, 3.28], [0.0, 4.639, 3.28], [0.0, 2.32, 4.92], [0.0, 6.959, 4.92], [2.323, 6.958, 6.55], [2.323, 2.319, 6.55], [-2.333, 4.639, 8.197], [2.306, 4.639, 8.196], [-0.021, 4.638, 9.829], [4.618, 4.638, 9.829], [0.07, 2.321, 11.471], [0.07, 6.96, 11.471], [-2.167, 7.037, 13.094], [-2.167, 2.398, 13.094], [-2.485, 4.709, 14.086], [2.155, 4.709, 14.086], [-0.086, 4.081, 15.159], [-0.086, 8.72, 15.159], [-1.327, 6.424, 15.867], [-1.327, 1.784, 15.867], [1.105, 7.125, 16.957], [1.105, 2.486, 16.957], [-0.137, 4.801, 17.79], [-0.137, 0.162, 17.79], [-2.365, 4.122, 18.844], [2.275, 4.122, 18.844], [0.962, 6.437, 19.62], [0.962, 1.798, 19.62], [-1.262, 7.139, 20.678], [-1.263, 2.5, 20.678], [-2.524, 4.824, 21.501], [2.114, 4.824, 21.5]]}, "structure_relaxed_in_r2scan": {"lattice_angstrom": [[4.639, 4.639, 0.0], [-4.639, 4.639, 0.0], [-1.31, -0.43, 37.508]], "species": ["Ga", "Ga", "Ga", "Ga", "Ga", "Ga", "Te", "Te", "Cd", "Cd", "Te", "Te", "Cd", "Cd", "Te", "Te", "Cd", "Cd", "Te", "Te", "Cd", "Cd", "Te", "Te", "Cd", "Cd", "Te", "Te", "Cd", "Cd", "Te", "Te", "Cd", "Cd", "Te", "Te", "Ga", "Ga", "Ga", "Ga", "Ga", "Ga", "Ga", "Ga", "Ga", "Ga", "Ga", "Ga", "Ga", "Ga", "Ga", "Ga", "Ga", "Ga", "Ga", "Ga"], "cartesian_positions_angstrom": [[1.091, 4.535, -14.887], [-3.548, 4.535, -14.886], [-0.038, 6.829, -14.187], [-0.038, 2.19, -14.187], [2.336, 2.334, -13.118], [2.336, 6.974, -13.118], [-2.365, 4.628, -11.498], [2.274, 4.628, -11.498], [-0.04, 4.625, -9.833], [-0.04, 9.264, -9.833], [-0.014, 6.946, -8.197], [-0.014, 2.307, -8.197], [-2.331, 2.32, -6.554], [2.308, 2.32, -6.554], [-2.32, 4.639, -4.92], [2.32, 4.639, -4.92], [4.639, 4.639, -3.28], [0.0, 4.639, -3.28], [0.0, 2.32, -1.64], [0.0, 6.959, -1.64], [2.32, 6.959, 0.0], [2.32, 2.32, 0.0], [-2.32, 4.639, 1.64], [2.32, 4.639, 1.64], [4.639, 4.639, 3.28], [0.0, 4.639, 3.28], [0.0, 2.32, 4.92], [0.0, 6.959, 4.92], [2.32, 6.968, 6.555], [2.32, 2.329, 6.555], [-2.291, 4.649, 8.19], [2.348, 4.649, 8.19], [0.023, 4.65, 9.831], [4.662, 4.65, 9.831], [0.176, 2.337, 11.479], [0.177, 6.976, 11.479], [-2.047, 7.067, 13.074], [-2.047, 2.428, 13.074], [-2.459, 4.732, 14.06], [2.18, 4.732, 14.06], [-0.045, 4.118, 15.156], [-0.045, 8.757, 15.156], [-1.356, 6.433, 15.818], [-1.356, 1.794, 15.818], [1.092, 7.119, 16.918], [1.092, 2.48, 16.918], [-0.186, 4.795, 17.823], [-0.186, 0.156, 17.823], [-2.387, 4.087, 18.879], [2.252, 4.087, 18.879], [0.872, 6.402, 19.624], [0.872, 1.763, 19.624], [-1.343, 7.092, 20.666], [-1.343, 2.453, 20.666], [-2.616, 4.79, 21.558], [2.022, 4.79, 21.558]]}}, {"contact_face": "(010)", "contact_strains_percent": [3.8, 2.5], "area_angstrom2": 43.0, "formula": "Cd14Ga27Te17", "electron_barrier_eV": 0.22, "hole_barrier_eV": 1.03, "interface_energy_J_per_m2": 0.51, "rough_electron_barriers_at_the_semiconductors_upper_and_lower_faces_from_the_field_in_its_middle_eV": [0.09, 0.35], "k_mesh": [4, 4, 1], "largest_force_eV_per_angstrom": 0.098, "relaxation_settled": true, "thickest_mixed_layer_angstrom": 1.2, "contact_atoms": 27, "contact_atoms_over_3.6_angstrom_from_the_semiconductors": 22, "structure_from_the_learned_potential": {"lattice_angstrom": [[4.639, 4.639, 0.0], [-4.639, 4.639, 0.0], [-2.006, -1.935, 38.733]], "species": ["Ga", "Ga", "Ga", "Ga", "Te", "Te", "Cd", "Cd", "Te", "Te", "Cd", "Cd", "Te", "Te", "Cd", "Cd", "Te", "Te", "Cd", "Cd", "Te", "Te", "Cd", "Cd", "Te", "Te", "Cd", "Cd", "Te", "Te", "Cd", "Cd", "Te", "Te", "Ga", "Ga", "Te", "Ga", "Ga", "Ga", "Ga", "Ga", "Ga", "Ga", "Ga", "Ga", "Ga", "Ga", "Ga", "Ga", "Ga", "Ga", "Ga", "Ga", "Ga", "Ga", "Ga", "Ga"], "cartesian_positions_angstrom": [[0.21, 7.297, -13.942], [0.213, 2.644, -13.969], [-2.066, 6.773, -13.066], [-2.063, 2.128, -13.08], [2.315, 4.559, -11.49], [-2.325, 4.556, -11.492], [4.629, 4.657, -9.813], [-0.012, 4.655, -9.814], [0.015, 6.969, -8.204], [0.015, 2.331, -8.203], [-2.3, 2.319, -6.538], [2.34, 2.319, -6.538], [-2.32, 4.639, -4.92], [2.32, 4.639, -4.92], [4.639, 4.639, -3.28], [0.0, 4.639, -3.28], [0.0, 2.32, -1.64], [0.0, 6.959, -1.64], [2.32, 6.959, 0.0], [2.32, 2.32, 0.0], [-2.32, 4.639, 1.64], [2.32, 4.639, 1.64], [4.639, 4.639, 3.28], [0.0, 4.639, 3.28], [0.0, 2.32, 4.92], [0.0, 6.959, 4.92], [2.323, 6.949, 6.536], [2.321, 2.326, 6.538], [-2.332, 4.637, 8.188], [2.319, 4.638, 8.209], [-0.018, 4.66, 9.799], [-4.629, 4.625, 9.824], [-0.008, 2.331, 11.456], [-0.034, 6.954, 11.502], [2.261, 2.455, 13.066], [2.321, 6.809, 13.018], [-2.248, 4.62, 14.315], [2.496, 4.628, 14.33], [0.021, 8.541, 15.571], [0.973, 6.186, 15.94], [-0.934, 1.76, 15.998], [0.957, 3.442, 16.077], [-2.244, 6.613, 17.764], [2.381, 6.392, 18.279], [-0.045, 5.024, 18.068], [0.165, 0.314, 18.026], [0.159, 2.652, 19.374], [0.016, 7.311, 19.408], [-2.252, 4.176, 19.355], [2.409, 4.108, 19.461], [-0.001, 1.825, 21.753], [0.014, 6.459, 21.77], [-2.338, 5.075, 21.745], [2.31, 5.048, 21.822], [-2.312, 2.74, 23.284], [2.332, 2.72, 23.286], [0.008, 8.758, 23.074], [-0.024, 4.116, 23.062]]}, "structure_relaxed_in_r2scan": {"lattice_angstrom": [[4.639, 4.639, 0.0], [-4.639, 4.639, 0.0], [-4.009, -1.141, 39.177]], "species": ["Ga", "Ga", "Ga", "Ga", "Te", "Te", "Cd", "Cd", "Te", "Te", "Cd", "Cd", "Te", "Te", "Cd", "Cd", "Te", "Te", "Cd", "Cd", "Te", "Te", "Cd", "Cd", "Te", "Te", "Cd", "Cd", "Te", "Te", "Cd", "Cd", "Te", "Te", "Ga", "Ga", "Te", "Ga", "Ga", "Ga", "Ga", "Ga", "Ga", "Ga", "Ga", "Ga", "Ga", "Ga", "Ga", "Ga", "Ga", "Ga", "Ga", "Ga", "Ga", "Ga", "Ga", "Ga"], "cartesian_positions_angstrom": [[0.062, 6.882, -14.107], [0.059, 2.264, -14.155], [-2.223, 7.021, -13.079], [-2.213, 2.418, -13.059], [2.31, 4.665, -11.49], [-2.336, 4.678, -11.455], [4.617, 4.617, -9.834], [0.0, 4.626, -9.838], [0.002, 6.946, -8.189], [0.001, 2.31, -8.197], [-2.313, 2.322, -6.561], [2.32, 2.32, -6.562], [-2.32, 4.639, -4.92], [2.32, 4.639, -4.92], [4.639, 4.639, -3.28], [0.0, 4.639, -3.28], [0.0, 2.32, -1.64], [0.0, 6.959, -1.64], [2.32, 6.959, 0.0], [2.32, 2.32, 0.0], [-2.32, 4.639, 1.64], [2.32, 4.639, 1.64], [4.639, 4.639, 3.28], [0.0, 4.639, 3.28], [0.0, 2.32, 4.92], [0.0, 6.959, 4.92], [2.32, 6.95, 6.552], [2.32, 2.328, 6.552], [-2.333, 4.639, 8.183], [2.306, 4.639, 8.201], [-0.026, 4.644, 9.828], [-4.641, 4.63, 9.826], [-0.047, 2.316, 11.471], [-0.047, 6.959, 11.486], [2.24, 2.46, 13.032], [2.26, 6.774, 13.041], [-2.243, 4.665, 14.264], [2.461, 4.585, 14.402], [0.086, 8.569, 15.55], [0.941, 6.214, 16.081], [-1.009, 1.685, 16.216], [0.822, 3.432, 16.062], [-2.232, 6.658, 17.678], [2.308, 6.142, 18.578], [-0.169, 4.834, 18.033], [0.168, 0.14, 18.115], [-0.021, 2.281, 19.755], [-0.217, 6.924, 19.674], [-2.293, 4.015, 19.53], [2.244, 3.751, 19.852], [0.517, 1.97, 22.331], [0.52, 6.632, 22.244], [-1.987, 5.533, 21.522], [2.687, 5.537, 21.57], [-2.8, 3.493, 24.139], [1.798, 3.449, 24.256], [-0.535, 8.803, 23.243], [-0.469, 4.219, 23.171]]}}], "notes_on_the_results": {"notes": ["in cells 1 and 2 the two interfaces together are rich in the semiconductor's anions, as the search could choose among a face's endings and add atoms; a real contact with fewer to draw on could have another barrier", "at electron barriers under 0.12 eV the Fermi level is inside r²SCAN's own conduction band, whose electrons may hold the barrier up", "the search could add or remove atoms at the chemical potentials given, as if from a reservoir, and the interface energy includes what that gained; had the two crystals been their only source, with pure elements left over, the same cells would give 0.67 J/m², or less if those elements reacted in turn", "the calculated gap is 0.2 to 0.4 eV narrower than the measured one"]}, "run_times": ["structure search with the learned potential PET-MAD, 2 runs (56 to 58 atoms): 344 to 424 s each on 16 vCPUs (AMD EPYC).", "r²SCAN relaxation in our DFT code, 2 runs (56 to 58 atoms): 51 to 315 s each on 16 vCPUs (AMD EPYC).", "r²SCAN single point in our DFT code (56 atoms): 178 s on 16 vCPUs (AMD EPYC).", "r²SCAN single point in our DFT code (58 atoms): 63 s on 16 vCPUs (AMD EPYC)."]}